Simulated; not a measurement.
{"formula": "Ba2NF", "space_group": "R-3m", "property": "surface energy and band edges", "of": {"face": "(0 0 0 1)", "termination": "half a plane of F, with Ba at 1.82 Å beneath it as cut"}, "method": {"name": "r²SCAN on a slab, with HSE06 for the band edges that are marked so", "program": "dft", "known_error": "In our tests on ten faces, ionisation energies were on average 0.4 eV off in HSE06 and 0.8 in r²SCAN, and up to 1.1 and 1.7 too low (MgO), and seven faces' affinities 0.3 and 0.4 eV off on average, and up to 0.9 and 1.2; the surface energy is untested."}, "notes": ["The cut leaves half of one plane on each side, and a face that ends in a whole plane can have very different values.", "The cut breaks 21.7 Ba–F (2.94 Å) bonds per nm², for the two new faces together.", "The slab is bare and stoichiometric. A learned potential (PET-OMat) chose its cut and starting positions, from which r²SCAN relaxed it, with its middle held. A reconstruction may have been missed.", "The remaining notes are on the crystal's structure and ground state.", "The gap in r²SCAN is typically 20 to 30% too narrow, by our tests."], "caution": "The crystal's structure or ground state is in some doubt; see the notes after the results.", "structure": {"cell": {"a": 3.995, "c": 19.917}, "sites": [["Ba", "6c", 0, 0, 0.2578], ["N", "3a", 0, 0, 0], ["F", "3b", 0, 0, 0.5]], "relaxed_in": "r²SCAN", "starting_structure": "a calculated one from the Materials Project", "slab": {"atoms": 24, "thickness_A": 19.9, "surface_cell": {"a": 4.0, "b": 6.92, "gamma": 90.0}}}, "values": {"surface_energy_J_per_m2": 0.42, "ionisation_energy_eV": 2.91, "electron_affinity_eV": 1.71, "ionisation_energy_hse06_eV": 3.29, "electron_affinity_hse06_eV": 1.38, "gap_at_face_eV": 1.2, "tensile_surface_stress_averaged_over_directions_N_per_m": -0.3, "outer_atoms_move_out_from_slab_middle_A": {"F": -0.49}}, "ground_state": {"method": "r²SCAN", "program": "dft", "energy_above_hull_meV_per_atom": 0, "magnetic_order": "none"}, "notes_on_the_results": {"notes": ["The remaining notes are on the crystal's structure and ground state.", "Learned potentials relaxed some other structures of this formula and put them higher, and DFT didn't calculate them, so one may still be lower."]}, "run_times": {"this_property": ["The learned potential PET-OMat, first guess at the structure, which DFT may not use (4 atoms): 9 s on 4 vCPUs (AMD EPYC).", "The learned potential PET-OMat, screening and relaxations of candidate slabs, 3 runs (at most 128 atoms): from 23 s (1 face) to 1.7 min (13 faces) on 16 vCPUs, summing to 2.7 min.", "r²SCAN relaxation in a fixed cell, 5 runs (cell with vacuum): from 9 s (16 atoms, 15 k-points, 5 steps) to 40 s (24 atoms, 10 k-points, 5 steps) on 16 vCPUs (AMD EPYC), summing to 1.7 min.", "r²SCAN single point, 8 runs: from 4 s (8 atoms, 72 k-points) to 30 s (16 atoms, 18 k-points, cell with vacuum) on 4 vCPUs, summing to 2.5 min.", "r²SCAN single point, 2 runs (cell with vacuum): 14 s (20 atoms, 32 k-points) and 16 s (32 atoms, 18 k-points) on 16 vCPUs (AMD EPYC).", "r²SCAN single point with band energies, 2 runs (18 k-points, bands at 26 k-points, cell with vacuum): 26 s (24 atoms) and 30 s (32 atoms) on 16 vCPUs (AMD EPYC).", "r²SCAN single point with band energies, 2 runs (4 atoms, bands at 1 k-point): 6 s (108 k-points) and 7 s (196 k-points) on 4 vCPUs (AMD EPYC).", "HSE06 single point with band energies (4 atoms, 196 k-points, bands at 1 k-point): 13 s on 16 vCPUs (AMD EPYC).", "HSE06 single point, 2 runs (8 k-points, cell with vacuum): 2.0 min (16 atoms) and 4.7 min (24 atoms) on 16 vCPUs (AMD EPYC).", "Together these used 3.6 vCPU-hours.", "These runs were for 3 cuts of its faces together."]}}